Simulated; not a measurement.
{"formula": "KDy(CO3)2", "space_group": "C2/c", "property": "surface energy and band edges", "of": {"face": "(0 0 1)", "termination": "O, with O at 0.09 Å and O at 0.77 Å beneath it as cut"}, "method": {"name": "r²SCAN on a slab, with HSE06 for the band edges that are marked so", "program": "our DFT code", "known_error": "In our tests on ten faces, ionisation energies were on average 0.4 eV off in HSE06 and 0.8 in r²SCAN, and up to 1.1 and 1.7 too low (MgO), and seven faces' affinities 0.3 and 0.4 eV off on average, and up to 0.9 and 1.2; the surface energy is untested."}, "notes": ["The band edges are the crystal's own, and leave out the face's states in the gap.", "The cut breaks 10.0 K–O (2.79 to 3.26 Å) and 5.0 Dy–O (2.31 Å) bonds per nm², for the two new faces together.", "The band edges leave out the 4f levels of Dy, which may really lie in the gap and set the ionisation energy or the affinity.", "The slab is bare and stoichiometric. A learned potential (PET-OMat) chose its cut and starting positions, from which r²SCAN relaxed it, with its middle held. A reconstruction may have been missed.", "The remaining notes are on the crystal's structure and ground state.", "Dy is calculated as trivalent, with its 4f electrons held in the core, so their moment and levels are left out. Its PAW file is pslibrary's, regenerated with an added f projector that was set by agreement with VASP.", "The gap in r²SCAN is usually too narrow, but the 4f levels that are left out, above all Pr's and Tb's, can really lie inside a wide gap, and make the real one narrower still."], "structure": {"cell": {"a": 8.379, "b": 9.544, "c": 6.902, "beta": 110.15}, "sites": [["K", "4e", 0, 0.1229, 0.25], ["Dy", "4e", 0, 0.5936, 0.25], ["C", "8f", 0.231, 0.3754, 0.2549], ["O", "8f", 0.0846, 0.3828, 0.1048], ["O", "8f", 0.1739, 0.2306, 0.7239], ["O", "8f", 0.232, 0.0215, 0.6185]], "relaxed_in": "r²SCAN", "starting_structure": "a calculated one from the Materials Project", "slab": {"atoms": 60, "thickness_A": 19.4, "surface_cell": {"a": 6.35, "b": 6.35, "gamma": 97.4}}}, "values": {"surface_energy_J_per_m2": 0.43, "ionisation_energy_eV": 6.95, "electron_affinity_eV": 1.99, "ionisation_energy_hse06_eV": 7.85, "electron_affinity_hse06_eV": 1.61, "gap_at_face_eV": 4.78, "filled_surface_states_above_valence_top_eV": 0.17, "tensile_surface_stress_averaged_over_directions_N_per_m": 1.3, "outer_atoms_move_out_from_slab_middle_A": {"O": 0.03}}, "ground_state": {"method": "r²SCAN", "program": "our DFT code", "energy_above_hull_meV_per_atom": 0, "magnetic_order_without_4f_moments": "none"}, "run_times": {"this_property": ["The learned potential PET-OMat, first guess at the structure, which DFT may not use (20 atoms): 13 s on 4 vCPUs (AMD EPYC).", "The learned potential PET-OMat, screening and relaxations of candidate slabs, 3 runs (at most 128 atoms): from 3.2 min (1 face) to 22 min (13 faces) on 16 vCPUs (AMD EPYC), summing to 29 min.", "Our DFT code, r²SCAN relaxation in a fixed cell, 6 runs (cell with vacuum): from 19 s (40 atoms, 9 k-points, 6 steps) to 34 s (60 atoms, 9 k-points, 8 steps) on 16 vCPUs (AMD EPYC), summing to 2.6 min.", "Our DFT code, r²SCAN single point, 6 runs (cell with vacuum): from 12 s (40 atoms, 12 k-points) to 27 s (60 atoms, 12 k-points) on 16 vCPUs (AMD EPYC), summing to 1.9 min.", "Our DFT code, r²SCAN single point, 6 runs: from 10 s (20 atoms, 48 k-points) to 24 s (40 atoms, 4 k-points, cell with vacuum) on 4 vCPUs (AMD EPYC), summing to 1.9 min.", "Our DFT code, r²SCAN single point with band energies, 3 runs (60 atoms, bands at 20 k-points, cell with vacuum): from 36 s (12 k-points) to 46 s (16 k-points) on 16 vCPUs (AMD EPYC), summing to 2.0 min.", "Our DFT code, r²SCAN single point with band energies, 2 runs (20 atoms, bands at 1 k-point): 7 s (3×3×3 k-mesh) and 10 s (45 k-points) on 4 vCPUs (AMD EPYC).", "Our DFT code, HSE06 single point with band energies (20 atoms, 3×3×3 k-mesh, bands at 1 k-point): 46 s on 16 vCPUs (AMD EPYC).", "Our DFT code, HSE06 single point, 3 runs (40 atoms, 4 k-points, cell with vacuum): 4.1 to 6.2 min each on 16 vCPUs (AMD EPYC), summing to 16 min.", "Together these used 14 vCPU-hours.", "These runs were for 3 cuts of its faces together."]}}